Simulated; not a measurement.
{"formula": "Sr2LaPt4Ga3", "space_group": "P-4m2", "property": "plasma frequency and Fermi velocity", "method": {"name": "r²SCAN", "program": "The DFT code and BoltzTraP2 26.3.1", "known_error": "In our tests on 28 metals, its plasma frequencies missed the measured ones by 13% in the median and were mostly too high, most of all in the magnets Fe and FeSn, at 1.7 and 2.6 times the measured."}, "notes": ["BoltzTraP2 interpolated the bands from 243 irreducible k-points. The sums over the Fermi surface are at 300 K, without spin–orbit coupling. The plasma frequency is Drude's, unscreened. All electrons are taken to have one mean free path λ, which isn't calculated. Correlations that make electrons heavier are left out."], "structure": {"cell": {"a": 4.476, "c": 11.047}, "sites": [["Sr", "2g", 0, 0.5, 0.2791], ["La", "1a", 0, 0, 0], ["Pt", "1c", 0.5, 0.5, 0.5], ["Pt", "1d", 0, 0, 0.5], ["Pt", "2g", 0, 0.5, 0.8403], ["Ga", "1b", 0.5, 0.5, 0], ["Ga", "2g", 0, 0.5, 0.6115]], "relaxed_in": "r²SCAN", "starting_structure": "a calculated one from the Alexandria database"}, "values": {"plasma_frequency_eV": 3.35, "rms_fermi_velocity_1e5_m_per_s": 3.91, "resistivity_times_mean_free_path_1e-16_ohm_m2": 19.3, "lowest_plasma_frequency_eV": 2.13, "highest_plasma_frequency_eV": 3.82, "resistivity_times_mean_free_path_along_best_axis_1e-16_ohm_m2": 15.5, "resistivity_times_mean_free_path_along_worst_axis_1e-16_ohm_m2": 37.4}, "ground_state": {"method": "r²SCAN", "program": "dft", "energy_above_hull_meV_per_atom": 97, "magnetic_order": "none"}, "notes_on_the_results": {"notes": ["The plasma frequency is 3.82 eV in the ab plane and 2.13 along c, with a root mean square of 3.35. On their own k-mesh, these sums have 0.62 states per eV and atom at the Fermi level.", "The resistivity times λ is 15.5 × 10⁻¹⁶ Ω m² in the ab plane and 37.4 along c, with a harmonic mean of 19.3."]}, "run_times": {"this_property": ["r²SCAN single point with band energies (10 atoms, 196 k-points, bands at 50 k-points): 22 s on 4 vCPUs (AMD EPYC).", "r²SCAN single point with band energies, 4 runs (10 atoms, 196 k-points): from 9 s (bands at 105 k-points) to 56 s (bands at 320 k-points) on 16 vCPUs, summing to 1.7 min.", "BoltzTraP2, band interpolation and Boltzmann transport, 3 runs (10 atoms, 9 bands): from 4 s (50 irreducible k-points) to 5 s (243 irreducible k-points) on 4 vCPUs (AMD EPYC), summing to 13 s.", "Together these used 29 vCPU-minutes."]}}